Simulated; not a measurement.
{"formula": "RbC4O3SF9", "space_group": "P2_1/c", "property": "relaxed structure and formation energy", "method": {"name": "r²SCAN+rVV10", "program": "dft", "known_error": "On layered crystals in our tests, it missed measured formation enthalpies by 0.08 eV per atom and volumes by 1.9% on average; but in 131 F-rich crystals, r²SCAN+rVV10, mostly without a U, made every volume smaller than the measured one, by 6% on average. Its competing phases and elements may have used any of our builds. Put on one zero, their energies agreed within 0.13 meV per atom in nine of ten, but about one magnetic run in fifty ended in another state."}, "notes": ["A learned potential took the relaxation's first steps, and DFT finished it. No distortion of lower symmetry was looked for, except any that an order of spins or orbitals brings, so the crystal may be unstable against one.", "The hull is built from a list of measured and predicted phases of these elements, in the same method. Most of those were relaxed by a learned potential and then loosely by DFT, which in a few left the potential's cell as it was.", "A label such as C1 counts that element's sites, in the structure's order.", "Our list of phases has no other structure of this formula, so none was compared.", "The gap of a halide in r²SCAN+rVV10 is typically 25 to 35% too narrow, by our tests."], "structure": {"cell": {"a": 4.917, "b": 5.778, "c": 32.759, "beta": 94.52}, "sites": [["Rb", "4e", 0.0822, 0.4619, 0.2122], ["C", "4e", 0.302, 0.2111, 0.5398], ["C", "4e", 0.296, 0.0752, 0.0685], ["C", "4e", 0.3901, 0.1287, 0.114], ["C", "4e", 0.4687, 0.5894, 0.6399], ["O", "4e", 0.1848, 0.5388, 0.7042], ["O", "4e", 0.3852, 0.248, 0.7878], ["O", "4e", 0.3871, 0.6746, 0.2965], ["S", "4e", 0.4714, 0.5435, 0.6961], ["F", "4e", 0.0387, 0.5043, 0.5666], ["F", "4e", 0.178, 0.0315, 0.5559], ["F", "4e", 0.1714, 0.2365, 0.0039], ["F", "4e", 0.1823, 0.2388, 0.1306], ["F", "4e", 0.2887, 0.7614, 0.6298], ["F", "4e", 0.282, 0.1601, 0.8688], ["F", "4e", 0.3938, 0.7278, 0.8847], ["F", "4e", 0.4417, 0.6534, 0.9662], ["F", "4e", 0.4591, 0.5877, 0.5541]], "relaxed_in": "r²SCAN+rVV10", "before_relaxation": {"source": "a measured one from the Crystallography Open Database", "space_group": "P2_1/c", "cell": {"a": 5.035, "b": 5.825, "c": 33.459, "beta": 95.43}, "sites": [["Rb", "4e", 0.0709, 0.479, 0.2115], ["C", "4e", 0.2974, 0.2152, 0.5424], ["C", "4e", 0.2993, 0.0805, 0.071], ["C", "4e", 0.3864, 0.1362, 0.1158], ["C", "4e", 0.4652, 0.5756, 0.6424], ["O", "4e", 0.1944, 0.5207, 0.7042], ["O", "4e", 0.3852, 0.2276, 0.7867], ["O", "4e", 0.3902, 0.6884, 0.2968], ["S", "4e", 0.473, 0.5262, 0.6967], ["F", "4e", 0.0538, 0.5104, 0.5686], ["F", "4e", 0.1578, 0.0424, 0.5563], ["F", "4e", 0.1812, 0.225, 0.0069], ["F", "4e", 0.1828, 0.2461, 0.1307], ["F", "4e", 0.2895, 0.7473, 0.6327], ["F", "4e", 0.2907, 0.1475, 0.8659], ["F", "4e", 0.4017, 0.7218, 0.8829], ["F", "4e", 0.4595, 0.6457, 0.9624], ["F", "4e", 0.4676, 0.5792, 0.5583]]}}, "values": {"formation_energy_eV_per_atom": -1.66, "energy_above_hull_meV_per_atom": 146, "cohesive_energy_eV_per_atom": 4.51, "band_gap_eV": 6.28, "gap_is_direct": false, "least_direct_gap_eV": 6.29, "density_g_per_cm3": 2.75, "volume_Å3_per_atom": 12.89, "magnetic_order": "none", "dimensions_of_bonding": 2, "is_polar": false, "nearest_neighbours_Å": {"C–F": 1.33, "O–S": 1.45, "Rb–O": 2.84}, "neighbours": {"Rb": "9 O at 2.84 to 3.28 Å and 2 F at 3.04 and 3.36 Å [1 more F at 3.78 Å]", "C1": "3 F at 1.33 Å and 1 C at 1.55 Å", "C2 and C3": "2 F at 1.34 to 1.35 Å (108 to 109° apart) and 2 C at 1.55 to 1.56 Å", "C4": "2 F at 1.34 and 1.35 Å (108° apart), 1 C at 1.55 Å and 1 S at 1.86 Å", "O1, O2 and O3": "1 S at 1.45 Å and 3 Rb at 2.84 to 3.28 Å", "S": "3 O at 1.45 Å and 1 C at 1.86 Å", "F1, F2, F3, F6, F7, F8 and F9": "1 C at 1.33 to 1.35 Å", "F4 and F5": "1 C at 1.35 Å and 1 Rb at 3.04 to 3.36 Å"}, "shortest_distances_of_other_pairs_Å": {"Rb–S": 3.5, "Rb–Rb": 3.93}, "lowest_mixture_of_other_formulas": [{"formula": "CF4", "space_group": "C2/c", "share_of_atoms": 0.556, "formation_energy_eV_per_atom": -2.036, "structure_is_from": "the Materials Project"}, {"formula": "RbSO3F", "space_group": "Pnma", "share_of_atoms": 0.333, "formation_energy_eV_per_atom": -2.027, "structure_is_from": "the Materials Project"}, {"formula": "C", "share_of_atoms": 0.111}], "energy_above_that_mixture_meV_per_atom": 146}, "measured": ["Measured at 173 K: a = 5.035 Å, b = 5.825 Å, c = 33.459 Å and β = 95.43° (Brüdgam et al., CrystEngComm, 2009; COD 7211884). The relaxed volume is 5.0% smaller. In the measured cell, the relaxed fractional coordinates put every atom within 0.17 Å of its measured place.", "Measured: volume 13.57 Å³/atom (173 K, diffraction)."], "notes_on_the_results": {"notes": ["Its volume ends 5% smaller than in the measured structure from which it began. The calculation leaves out thermal and zero-point expansion.", "The strongest bonds, judged by their lengths, form layers, and the shortest contact between those is F–F at 2.80 Å.", "The formation energy is relative to bcc Rb, graphite, O₂ molecules, orthorhombic S₈ and F₂ molecules.", "The relaxed crystal is itself among the listed phases, and the Materials Project or the COD lists a sample in its space group.", "No moments survive from a start with parallel spins.", "The band gap is indirect, from the zone-boundary point k = (0.5, 0, 0) to the zone-boundary point k = (0, 0.5, 0). The least direct gap lies at the zone-boundary point k = (0.5, 0, 0). Here k is in the reciprocal axes of the conventional cell."]}, "run_times": {"relaxation_and_ground_state": ["The learned potential PET-MAD, first guess at the structure, which DFT may not use (72 atoms): 31 s on 4 vCPUs (AMD EPYC).", "r²SCAN+rVV10 single point (72 atoms, 18 k-points, spin-polarised): 29 s on 16 vCPUs (Intel Xeon).", "r²SCAN+rVV10 relaxation, 2 runs (72 atoms): 38 s (48 k-points, 2 steps) and 43 s (18 k-points, 10 steps) on 16 vCPUs.", "r²SCAN+rVV10 single point with band energies, 3 runs (72 atoms, 18 k-points): from 23 s (bands at 19 k-points) to 35 s (bands at 33 k-points) on 16 vCPUs (AMD EPYC), summing to 93 s.", "Together these used 56 vCPU-minutes."]}}